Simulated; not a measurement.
{"molecule": "Al(O)H", "what": "The cross section and rate for the ionisation of hydridooxoaluminium by electrons, with its polarisability, in the gas", "formula": "HAlO", "about": "Each species is calculated as one molecule in vacuum, in its lowest form found. Molecules are chosen to fill series, and some have never been made.", "series": ["The ions of M(O)H, in the gas", "The ions of Al(O)X, in the gas"], "method": {"structure": "The lowest form found of the neutral, a singlet, from starts that the learned potential OrbMol-v2 proposed. It was relaxed in ωB97X-D3(BJ), in PySCF.", "cross_section": "The binary-encounter-Bethe (BEB) model of Kim and Rudd (Phys. Rev. A 50, 3954), a formula with no fitted constant, on the binding and kinetic energies of Hartree–Fock orbitals from PySCF 2.15.1. Those are in def2-TZVP. The level with the largest share (99%) of the orbital that ωB97X-D3(BJ)'s ion lacks is moved to ωB97M-V's vertical ionisation energy, as is any that lies above that, and the others keep Hartree–Fock's energies, which are often too deep. The rates depend strongly on those levels, so they're rougher than the peak. It's the total over all the ions that a collision gives, but leaves out excitation followed by autoionisation. Orbitals of like energies are listed together. Atoms beyond Ne have that basis uncontracted, and SBKJC core potentials, after Huo and Kim (Chem. Phys. Lett. 319, 576). Ionisation from those cores is left out.", "on_G₀W₀'s_levels": "The same sum, on ωB97X-D3(BJ)'s orbitals in that basis, with their binding energies from PySCF's G₀W₀ (density-fitted, by analytic continuation), and with no level moved. Each estimates a band of the photoelectron spectrum, without spin–orbit coupling, though beyond about 20 eV a real band often breaks up into satellites. Levels that DFT puts deeper than 40 eV only keep DFT's energies, and are marked so. A level's make-up is Löwdin's, in the free atoms' orbitals.", "dipole_and_polarisability": "ωB97M-V without its VV10 term, in PySCF, with all electrons in x2c-TZVPPall and diffuse functions. The polarisability is the electronic part alone, from the dipole in small static fields."}, "checks_against_measurements": ["On 13 measured peak cross sections of main-group molecules (etchants, CO2 and halides of Si, Ga, Ge and Sn), BEB on Hartree–Fock's levels is off by a mean of 1.54 Å² (20.6%), and it misses the limits that were set beforehand (20% in values, 50% in their differences, and 85% of those with the right sign). Its mean signed error is -9.8%, and its largest is 3.71 Å². Its differences between related molecules are 38% off, and 10 of the 11 that are clearly not zero have the right sign. On those 13, BEB on G₀W₀'s levels is off by 22.7%, and misses the limits too. On 7 more (alcohols, oxides of nitrogen and C2H2), which are too few to judge, the two are off by 12.5% and 20.6%, or 16.1% and 19.5% with a rough value for SiMe4.", "The rates, and the cross sections away from the peak, aren't checked.", "On 240 measured photoelectron bands up to 20 eV, of 50 small closed-shell molecules with no metal (matched in order), G₀W₀ is off by a mean of 0.24 eV (1.6%) and at most 1.0 eV, which passes the limit of 3% that was set beforehand. On 58 measured first bands of closed shells, many with heavy atoms, G₀W₀ is off by a mean of 0.15 eV (1.3%) and at most 0.5 eV, which passes the limit of 3% that was set beforehand. Radicals' aren't checked.", "On 16 measured polarisabilities (of hydrides, halides, three metallocenes and OsO4), ωB97M-V is off by a mean of 0.31 Å³ (3.6%), which passes the limit of 6% that was set beforehand, as do its trends. It had no case like this one, so this counts as unchecked."], "vertical_ionisation_energy_eV": {"ωB97M-V": 9.9, "PBE0-D3(BJ)": 9.86, "r²SCAN-D4": 10.0, "B2GP-PLYP-D3(BJ)": 10.05, "CCSD(T)": 10.09}, "Hartree–Fock_orbitals_[binding_eV,kinetic_eV,electrons]": [[10.9, 49.6, 4, "moved to the ionisation energy"], [12.2, 51.9, 2], [15.5, 14.0, 2], [31.5, 74.7, 2], [557.0, 794.7, 2]], "BEB_cross_section_Å²": {"10 eV": 0.02, "12 eV": 0.438, "15 eV": 1.21, "20 eV": 2.51, "30 eV": 4.13, "50 eV": 5.31, "70 eV": 5.5, "100 eV": 5.29, "200 eV": 4.16, "500 eV": 2.43, "1000 eV": 1.47}, "its_peak": {"eV": 69, "Å²": 5.5}, "BEB_rate_coefficient_for_Maxwellian_electrons_m³_per_s": {"kT = 2 eV": {"value": 2.1e-16, "with_the_methods'_highest_and_lowest_ionisation_energies": [1.9e-16, 2.2e-16]}, "kT = 3 eV": {"value": 1.6e-15, "with_the_methods'_highest_and_lowest_ionisation_energies": [1.5e-15, 1.6e-15]}, "kT = 5 eV": {"value": 9.3e-15, "with_the_methods'_highest_and_lowest_ionisation_energies": [8.8e-15, 9.4e-15]}, "kT = 10 eV": {"value": 4.3e-14, "with_the_methods'_highest_and_lowest_ionisation_energies": [4.2e-14, 4.4e-14]}}, "on_G₀W₀'s_levels": {"G₀W₀_levels_[binding_eV,kinetic_eV,electrons,make-up]": [[10.1, 50.4, 4, "84% O 2p"], [11.1, 53.8, 2, "82% O 2p"], [15.0, 13.3, 2, "51% H 1s, 28% Al 3s"], [26.4, 75.9, 2, "82% O 2s"], [520.8, 794.0, 2, "100% O 1s", "DFT's"]], "BEB_cross_section_Å²": {"12 eV": 0.448, "15 eV": 1.25, "20 eV": 2.63, "30 eV": 4.3, "50 eV": 5.52, "70 eV": 5.72, "100 eV": 5.49, "200 eV": 4.31, "500 eV": 2.52, "1000 eV": 1.52}, "its_peak": {"eV": 68, "Å²": 5.72}, "BEB_rate_coefficient_for_Maxwellian_electrons_m³_per_s": {"kT = 2 eV": 2.1e-16, "kT = 3 eV": 1.6e-15, "kT = 5 eV": 9.6e-15, "kT = 10 eV": 4.5e-14}, "agreement": "Its first level, at 10.08 eV, is 2% above ωB97M-V's vertical ionisation energy. Its peak is 4% above that on Hartree–Fock's levels, and its rate at kT = 3 eV is 3% above theirs."}, "in_ωB97M-V": {"dipole_moment_D": 5.0, "mean_polarisability_Å³": 4.92}, "atoms_in_ωB97X-D3(BJ)_Å": "Al 0.000 0.000 0.000; O 1.494 -0.129 0.535; H -1.467 0.128 -0.523", "run_times": ["ωB97X-D3(BJ) relaxations of a neutral species, with its vibrations, and its single points in four functionals and with spin–orbit coupling, and its ions at that structure, its Hartree–Fock orbitals and its dipole in small fields, in PySCF (3 atoms): 60 s on 4 vCPUs (AMD EPYC).", "ωB97X-D3(BJ) single points of a neutral and its cation, with the neutral's Hartree–Fock orbitals and G0W0 levels, in PySCF (3 atoms): 11 s on 4 vCPUs (Intel Xeon)."]}